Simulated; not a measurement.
{"reaction": "RhH(PF3)4 + NH3 → Rh(NH2)(PF3)4 + H2", "what": "Exchange of H in hydridotetrakis(trifluorophosphine)rhodium with NH3, in the gas", "ligands": {"PF3": "trifluorophosphine", "NH2": "amido"}, "about": "Each species is calculated as one uncharged molecule in vacuum, in its lowest form found, whatever its form in a real solid, liquid or vapour. Molecules are chosen to fill series, and some have never been made.", "method": {"program": "The DFT code, in Gaussian basis sets, with all electrons and scalar relativity (X2C).", "structures": "Shapes, conformers and spins were searched with the learned potential OrbMol-v2. The lowest few of each spin were then relaxed in PBE0-D3(BJ), which also gave the harmonic vibrations. That used x2c-TZVPPall on C and H, and the energies' basis on other atoms.", "energies": "Single points on those structures, each with a search for lower electronic states, in x2c-TZVPPall (quadruple zeta from K on) with added diffuse functions, and with no counterpoise correction. Open shells are unrestricted, and so is a singlet where that lowers it. Each species has the spin that is lowest in ωB97M-V, which is the main method. ωB97M(2) is a double hybrid. Its second-order term can fail badly for a partly filled d shell, above all in the first row.", "thermal_terms": "An ideal gas at 1 bar, of rigid rotors with PBE0-D3(BJ)'s unscaled harmonic vibrations. The entropy of modes under about 100 cm⁻¹ is damped by Grimme's formula. Only one conformer counts, so entropies and free energies of floppy molecules are rough. All the methods share these terms, and the spin–orbit shift.", "charges_and_bond_orders": "Intrinsic charges and spin populations come from the DFT code's own form of intrinsic atomic orbitals, and bond orders are Wiberg–Mayer indices in similar orbitals.", "spin_orbit_coupling": "Its shift is that of self-consistent two-component PBE0, in a triple-zeta basis with spin–orbit core potentials on heavy atoms. A light degenerate radical has its first-order lowering instead, and a free F, Cl or Br atom has its hydride's shift plus that lowering (an atom's from the DFT code's built-in PBE atom)."}, "check_against_measurements": "This reaction counts as unchecked, as the check had too few cases like it. On 30 measured exchange enthalpies (nearly all the mean, per ligand, of replacing all of a centre's halides, methyls or hydrides with HF or water), ωB97M-V is off by a mean of 5 kJ/mol (11%), and passes the marks that were set beforehand.", "check_of_the_search": "Of 139 random reactions that were searched again, with 2.5 times the effort and other random starts, 0 of 263 species and 2 of 32 saddles came out over 4 kJ/mol lower. The largest fall in a barrier was 41 kJ/mol (13%). The reaction enthalpies moved by a mean of 0.1 kJ/mol (0.04%). That leaves out 1 whose repeat hadn't ended.", "doubts": ["Some of these results are doubtful; see the notes after them."], "products_less_reactants": {"enthalpy_at_298_K_kJ_per_mol": {"ωB97M-V": 294.6, "PBE0-D3(BJ)": 285.1, "r²SCAN-D4": 259.8, "ωB97M(2)": 303.0}, "agreement": "The 4 values agree on its sign. They span 43 kJ/mol, or 15% of ωB97M-V's.", "its_parts_kJ_per_mol": {"ωB97M-V electronic energy": 312.3, "spin–orbit shift": -0.2, "PBE0-D3(BJ) zero-point energy": -24.1, "heating to 298 K": 6.6}, "PBE0-D3(BJ)_entropy_at_298_K_J_per_mol_K": 8, "ωB97M-V_Gibbs_energy_at_1_bar_kJ_per_mol": {"298 K": 292, "500 K": 291, "700 K": 289}, "D3(BJ)_dispersion's_part_of_PBE0's_value_kJ_per_mol": -7.5}, "barrier": {"path": "One step, in the reactant's spin, in which one molecule of the co-reactant binds to the centre, and passes a hydrogen to the leaving ligand's donor atom. No other mechanism was searched, and one may be faster. No saddle in the product's spin was searched, nor the crossing to it, so the real rate may be higher or lower by powers of ten. Any complex of the two reactants isn't calculated here. Where a Lewis acid meets a base such as NH3 or H2O, the barrier from their complex can be higher by 100 kJ/mol or more.", "no_result": "In 48 tries the learned potential OrbMol-v2 found no saddle point that joins these reactants and products. That doesn't show that there is none."}, "species": [{"species": "RhH(PF3)4", "name": "hydridotetrakis(trifluorophosphine)rhodium", "formula": "HF12P4Rh", "spin": "singlet", "spins_tried": ["singlet", "triplet"], "starts_relaxed": {"by the learned potential": 22, "by DFT, until clearly higher": 2}, "in_PBE0-D3(BJ)": {"bonds_to_the_centre": [{"ligand": "H", "count": 1, "distances_Å": {"Rh–H": 1.593}, "bond_order": 0.52, "relaxed_force_constant_N_per_m": 243, "ligand's_intrinsic_charge_e": -0.16}, {"ligand": "PF3", "count": 1, "distances_Å": {"Rh–P": 2.226}, "bond_order": 0.6, "relaxed_force_constant_N_per_m": 206, "ligand's_intrinsic_charge_e": 0.1}, {"ligand": "PF3", "count": 3, "distances_Å": {"Rh–P": 2.211}, "bond_order": 0.58, "relaxed_force_constant_N_per_m": 189, "ligand's_intrinsic_charge_e": 0.02}], "angles_degrees": {"H–Rh–P": [81, 180], "P–Rh–P": [99, 118]}, "centre's_charge_e": {"intrinsic": 0.0, "Bader": -0.19}, "dipole_moment_D": 0.43, "highest_filled_level_eV": -7.83, "orbital_gap_eV": 6.44, "zero_point_energy_kJ_per_mol": 132.1, "entropy_at_298_K_J_per_mol_K": 629, "strongest_harmonic_infrared_bands_[cm⁻¹,km/mol]": [[505, 435], [657, 143], [865, 1075], [902, 1252], [921, 640]], "atoms_Å": "Rh 0.000 0.000 0.000; H 0.893 -0.543 -1.203; F -2.786 0.577 1.615; P -1.246 0.756 1.682; F -1.202 2.270 2.027; F -1.007 0.187 3.107; F 3.055 -0.536 1.019; P 1.989 0.575 0.775; F 2.884 1.523 -0.079; F 2.123 1.315 2.144; F -2.006 2.241 -1.338; P -0.856 1.224 -1.629; F 0.083 2.176 -2.432; F -1.501 0.505 -2.853; F -1.227 -2.789 -1.166; P -0.576 -2.132 0.089; F 0.530 -3.206 0.321; F -1.600 -2.635 1.157"}}, {"species": "NH3", "name": "ammonia", "formula": "H3N", "smiles": "N", "spin": "singlet"}, {"species": "Rh(NH2)(PF3)4", "name": "amidotetrakis(trifluorophosphine)rhodium", "formula": "H2F12NP4Rh", "spin": "triplet", "⟨S²⟩_in_ωB97M-V": 2.021, "spins_tried": ["singlet", "triplet"], "starts_relaxed": {"by the learned potential": 29, "by DFT, until clearly higher": 7}, "in_PBE0-D3(BJ)": {"bonds_to_the_centre": [{"ligand": "NH2", "count": 1, "distances_Å": {"Rh–N": 2.047}, "bond_order": 0.66, "relaxed_force_constant_N_per_m": 148, "ligand's_intrinsic_charge_e": -0.33}, {"ligand": "PF3", "count": 2, "distances_Å": {"Rh–P": 2.234}, "bond_order": 0.62, "relaxed_force_constant_N_per_m": 154, "ligand's_intrinsic_charge_e": 0.02}, {"ligand": "PF3", "count": 1, "distances_Å": {"Rh–P": 2.574}, "bond_order": 0.35, "relaxed_force_constant_N_per_m": 19, "ligand's_intrinsic_charge_e": 0.0}, {"ligand": "PF3", "count": 1, "distances_Å": {"Rh–P": 2.277}, "bond_order": 0.56, "relaxed_force_constant_N_per_m": 85, "ligand's_intrinsic_charge_e": 0.08}], "angles_degrees": {"N–Rh–P": [83, 87, 122, 136], "P–Rh–P": [88, 92, 95, 99, 101, 168]}, "centre's_charge_e": {"intrinsic": 0.2, "Bader": 0.14}, "centre's_intrinsic_spin_population": 0.88, "dipole_moment_D": 1.8, "highest_filled_level_eV": -5.76, "orbital_gap_eV": 2.67, "zero_point_energy_kJ_per_mol": 172.2, "entropy_at_298_K_J_per_mol_K": 699, "strongest_harmonic_infrared_bands_[cm⁻¹,km/mol]": [[812, 485], [852, 626], [897, 487], [904, 361], [930, 418]], "atoms_Å": "Rh 0.000 0.000 0.000; N -1.793 0.988 0.032; H -2.215 1.522 -0.717; H -2.359 1.100 0.865; F 1.934 1.891 1.909; P 1.906 0.972 0.643; F 2.608 1.947 -0.353; F 3.154 0.102 0.994; F -1.462 -0.056 3.689; P -0.643 -0.553 2.431; F -1.118 -2.046 2.464; F 0.727 -0.739 3.167; F 1.432 0.850 -2.906; P 0.083 0.470 -2.226; F -0.799 1.631 -2.791; F -0.354 -0.643 -3.229; F 1.510 -2.801 0.889; P 0.666 -2.109 -0.227; F -0.336 -3.277 -0.496; F 1.629 -2.392 -1.427"}}, {"species": "H2", "name": "hydrogen", "formula": "H2", "smiles": "[H][H]", "spin": "singlet"}], "notes_on_the_results": {"doubts": ["In PBE0-D3(BJ), Rh(NH2)(PF3)4 has a rearranged form, with 1 P–Rh bond broken, that is about 84 kJ/mol lower. The values are for the intact form."]}, "run_times": ["search over shapes, conformers and spins, with the learned potential OrbMol-v2, 4 runs (2 to 20 atoms): 10 to 160 s each on 4 vCPUs (AMD EPYC).", "PBE0-D3(BJ) relaxations and vibrations, in the DFT code, 2 runs (18 to 20 atoms): 401 to 4,460 s each on 16 vCPUs (AMD EPYC).", "single points in four functionals, with PBE0's charges and bond orders, in the DFT code, 2 runs (18 to 20 atoms): 104 to 136 s each on 16 vCPUs (AMD EPYC).", "PBE0-D3(BJ) relaxations and vibrations, in the DFT code, 2 runs (2 to 4 atoms): 3 to 7 s each on 4 vCPUs (AMD EPYC).", "single points in four functionals, with PBE0's charges and bond orders, in the DFT code, 2 runs (2 to 4 atoms): 10 to 15 s each on 4 vCPUs (AMD EPYC).", "PBE0 single points without and with spin–orbit coupling, in the DFT code, 2 runs (18 to 20 atoms): 26 to 265 s each on 8 vCPUs (AMD EPYC, Intel Xeon).", "PBE0 single points without and with spin–orbit coupling, in the DFT code, 2 runs (2 to 4 atoms): 3 s each on 4 vCPUs (AMD EPYC).", "search for the saddle point, with the learned potential OrbMol-v2 (22 atoms): 1,296 s on 4 vCPUs (AMD EPYC)."]}